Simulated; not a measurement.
{"formula": "LaY2N3", "space_group": "C2/m", "property": "Seebeck coefficient against doping and temperature", "of": {"carriers": "electrons"}, "method": {"name": "Boltzmann equation at a constant relaxation time, on HSE06's bands with spin–orbit coupling, as our own script fitted them to its levels and r²SCAN's", "program": "The DFT code and BoltzTraP2 26.3.1", "known_error": "In our tests on 16 doped crystals with gaps under 1 eV in r²SCAN, it missed 66 measured coefficients by 20 μV/K in the median, and nine in ten by under 70."}, "notes": ["BoltzTraP2 interpolated the bands from 539 k-points that symmetry leaves distinct, and misses further points near the edges by about 2 meV.", "Each mass is that of one parabolic band with as many electrons and the same conductivity or Seebeck coefficient. Those are of the electrons alone, and count the undoped crystal's own among them.", "The values without an axis are for grains of all orientations side by side. In so low a symmetry the axes are the conductivity's principal ones, which are found anew at each doping and temperature.", "While one sign of carrier conducts, the coefficient depends on how the relaxation time changes with energy, and not on its length. The second set of values has scattering in proportion to the density of states, which in doped crystals missed measurements by more, nearly always falling short, and sometimes had the wrong sign.", "The highest power factor is sought among the dopings of 10¹⁷ to 10²¹ per cm³ that give the coefficient the carriers' own sign, and leave the Fermi level within 0.5 eV of the gap.", "Doping only moves the Fermi level in the static crystal's bands, which is crude at 10²¹ per cm³. Phonon drag and polarons are left out, and whether the crystal can be so doped or so heated isn't calculated."], "caution": "Some of these results are doubtful; see the notes after them.", "values": {"net_doping_per_cm3": [1e+18, 1e+19, 1e+20, 1e+21], "seebeck_coefficient_microvolt_per_K": {"300 K": [-445, -253, -93, -22], "600 K": [-538, -342, -160, -44], "900 K": [-567, -395, -206, -65]}, "seebeck_coefficient_with_scattering_by_density_of_states_microvolt_per_K": {"300 K": [-376, -195, -61, -12], "600 K": [-481, -287, -116, -22], "900 K": [-530, -340, -157, -33]}, "seebeck_coefficient_by_axis_microvolt_per_K": {"best conducting": {"300 K": [-439, -248, -92, -24], "600 K": [-535, -339, -158, -46], "900 K": [-568, -394, -206, -69]}, "second": {"300 K": [-439, -248, -92, -23], "600 K": [-535, -339, -158, -46], "900 K": [-567, -392, -203, -64]}, "third": {"300 K": [-460, -264, -96, -18], "600 K": [-545, -348, -163, -39], "900 K": [-567, -400, -210, -60]}}, "conductivity_over_relaxation_time_1e18_per_ohm_m_s": {"300 K": [0.11, 1.1, 10, 81], "600 K": [0.1, 1.0, 9.8, 80], "900 K": [0.1, 0.97, 9.5, 79]}, "conductivity_over_relaxation_time_by_axis_1e18_per_ohm_m_s": {"best conducting": {"300 K": [0.12, 1.1, 11, 84], "600 K": [0.11, 1.1, 10, 83], "900 K": [0.11, 1.0, 9.7, 82]}, "second": {"300 K": [0.11, 1.1, 10, 83], "600 K": [0.1, 1.0, 9.9, 83], "900 K": [0.1, 0.98, 9.4, 81]}, "third": {"300 K": [0.093, 0.95, 9.8, 76], "600 K": [0.095, 0.96, 9.5, 75], "900 K": [0.098, 0.93, 9.2, 73]}}, "undoped_seebeck_coefficient_microvolt_per_K": {"600 K": -369, "900 K": -263}, "undoped_seebeck_coefficient_with_scattering_by_density_of_states_microvolt_per_K": {"600 K": -770, "900 K": -573}, "undoped_seebeck_coefficient_by_axis_microvolt_per_K": {"best conducting": {"600 K": -252, "900 K": -191}, "second": {"600 K": -425, "900 K": -291}, "third": {"600 K": -433, "900 K": -310}}, "undoped_conductivity_over_relaxation_time_1e18_per_ohm_m_s": {"600 K": 0.00042, "900 K": 0.026}, "undoped_conductivity_over_relaxation_time_by_axis_1e18_per_ohm_m_s": {"best conducting": {"600 K": 0.00043, "900 K": 0.027}, "second": {"600 K": 0.00043, "900 K": 0.027}, "third": {"600 K": 0.00042, "900 K": 0.026}}, "undoped_carriers_of_each_sign_per_cm3": {"600 K": 2900000000000000.0, "900 K": 1.9e+17}, "fermi_level_above_the_conduction_band_bottom_eV": {"300 K": [-0.06, 0.0, 0.11, 0.46], "600 K": [-0.19, -0.06, 0.09, 0.45], "900 K": [-0.33, -0.15, 0.05, 0.44]}, "conductivity_mass_in_electron_masses": {"300 K": [0.26, 0.26, 0.28, 0.35], "600 K": [0.28, 0.28, 0.29, 0.35], "900 K": [0.29, 0.29, 0.3, 0.36]}, "seebeck_mass_in_electron_masses": {"300 K": [0.69, 0.69, 0.71, 0.72], "600 K": [0.71, 0.71, 0.72, 0.73], "900 K": [0.72, 0.72, 0.73, 0.73]}, "highest_power_factor_over_relaxation_time_1e10_W_per_m_K2_s": {"300 K": 9.4, "600 K": 26, "900 K": 45}, "doping_at_that_power_factor_per_cm3": {"300 K": 5e+19, "600 K": 1e+20, "900 K": 3e+20}, "seebeck_coefficient_at_that_power_factor_microvolt_per_K": {"300 K": -134, "600 K": -134, "900 K": -140}, "gap_of_these_bands_eV": 1.04}, "structure": {"cell": {"a": 6.165, "b": 10.684, "c": 6.171, "beta": 109.42}, "sites": [["La", "4g", 0, 0.3328, 0], ["Y", "2a", 0, 0, 0], ["Y", "2d", 0, 0.5, 0.5], ["Y", "4h", 0, 0.1636, 0.5], ["N", "4i", 0.2358, 0, 0.7407], ["N", "8j", 0.2478, 0.161, 0.2603]], "relaxed_in": "r²SCAN", "starting_structure": "a calculated one from the Alexandria database"}, "ground_state": {"method": "r²SCAN", "program": "dft", "energy_above_hull_meV_per_atom": 50, "magnetic_order": "none"}, "notes_on_the_results": {"notes": ["The bands are r²SCAN's, corrected by a fit to HSE06's own levels at 41 k-points. Near the edges the fit misses a point that is left out of it by about 6 meV, on average.", "The bands have a gap of 1.04 eV, against a gap of 0.59 eV in r²SCAN with spin–orbit coupling. HSE06 places f bands only roughly, so these results would be unreliable if the narrow f bands of La lay near a band edge, which this calculation doesn't tell.", "Within 0.3 eV of their bottom, the conduction bands have minima at the zone-boundary point k = (0, 1, 0) (one valley) and at the zone-boundary point k = (0.5, 0.5, −0.5) (2 valleys, 0.01 eV higher). Here k is in the reciprocal axes of the conventional cell. Valleys with a barrier of under 15 meV between them count as one.", "The undoped crystal's own electrons and holes change the coefficient by 10 μV/K or more up to 10¹⁸ per cm³ at 900 K, and the second set's often at heavier doping and lower temperature too. Those values hang on the gap, and on giving electrons and holes the same relaxation time.", "The undoped values hang on the gap, and the coefficient above all on the assumption that electrons and holes have the same relaxation time. At 600 K they hold only for a perfect crystal, since a real one's defects can outnumber so few carriers. At 600 K the coefficient can be tens of μV/K off, since the sums count no state over 18 kT from the Fermi level. At 300 K the gap is too wide for the sums to give them.", "The remaining notes are on the crystal's structure and ground state.", "At its size, the gap in r²SCAN is typically 20 to 40% too narrow, by our tests, and can be under half the real one."]}, "run_times": {"this_property": ["r²SCAN+SOC single point with band energies, 8 runs (12 atoms, 96 k-points): from 9 s (bands at 10 k-points) to 46 s (bands at 128 k-points) on 16 vCPUs, summing to 3.6 min.", "Gaussian-process model of a hybrid's correction to the bands, 3 runs: 2 s each on 4 vCPUs (AMD EPYC), summing to 6 s.", "HSE06+SOC single point with band energies, 2 runs (12 atoms, 3×3×3 k-mesh, light settings): 69 s (bands at 18 k-points) and 95 s (bands at 13 k-points) on 16 vCPUs.", "BoltzTraP2, band interpolation and Boltzmann transport (12 atoms, 10 bands, 539 irreducible k-points): 7 s on 4 vCPUs (AMD EPYC).", "BoltzTraP2, band interpolation and search for valleys (12 atoms, 10 bands, 539 irreducible k-points): 4 s on 4 vCPUs (AMD EPYC).", "Together these used 1.7 vCPU-hours."]}}